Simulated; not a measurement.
{"formula": "NiI2", "space_group": "R-3m", "property": "surface energy and band edges", "of": {"face": "(1 0 -1 1)", "termination": "I, with Ni at 0.86 Å beneath it as cut"}, "method": {"name": "r²SCAN+U+rVV10 (U = 2.4 eV on Ni) on a slab, with HSE06 for the band edges that are marked so", "program": "our DFT code", "known_error": "Magnets with a gap are untested, and on ten faces of other crystals ionisation energies were on average 0.8 eV too low in r²SCAN and 0.4 eV off in HSE06, and up to 1.7 and 1.1 too low. No slab in those tests had a U."}, "notes": ["The slab was started in the crystal's magnetic order, and no other was tried at the face.", "The band edges are the crystal's own, and leave out the face's states in the gap.", "Layers, chains or molecules can stay where the learned potential left them, with forces under the limit, so the outer atoms' moves are unsure.", "The moments are sizes, for each element's outermost atoms, however deep those lie. Each is within a sphere whose radius is about 0.4 of its atom's shortest bond, so a change in that bond at the face changes the value by that alone.", "The cut breaks 7.5 Ni–I (2.76 Å) bonds per nm², for the two new faces together.", "With a U, the d or f electrons at a face may have several states, and no other was sought.", "The slab is bare and stoichiometric. A learned potential (PET-OMat) chose its cut and starting positions, from which r²SCAN+U+rVV10 relaxed it, with its middle held. A reconstruction may have been missed.", "The remaining notes are on the crystal's structure and ground state.", "In our tests on five chlorides and bromides, the gap in r²SCAN with a U was up to 1.5 eV too narrow.", "With spin–orbit coupling a gap in r²SCAN+U+rVV10 is usually too narrow, so it needn't be nearer the real one than the gap without.", "r²SCAN+U+rVV10 can choose the wrong magnetic order, or give one to a crystal that really has none."], "structure": {"cell": {"a": 3.948, "c": 19.913}, "sites": [["Ni", "3a", 0, 0, 0], ["I", "6c", 0, 0, 0.2555]], "relaxed_in": "r²SCAN+U+rVV10 (U = 2.4 eV on Ni)", "starting_structure": "a calculated one from the Materials Project", "slab": {"atoms": 36, "thickness_A": 20.2, "surface_cell": {"a": 3.95, "b": 13.47, "gamma": 90.0}}}, "values": {"surface_energy_J_per_m2": 0.33, "ionisation_energy_eV": 6.47, "electron_affinity_eV": 4.84, "ionisation_energy_hse06_eV": 6.79, "electron_affinity_hse06_eV": 4.42, "gap_at_face_eV": 1.29, "filled_surface_states_above_valence_top_eV": 0.34, "tensile_surface_stress_averaged_over_directions_N_per_m": 0.5, "outer_atoms_move_out_from_slab_middle_A": {"I": 0.18}, "moment_within_spheres_of_topmost_atoms_μB": {"Ni": 1.54}, "their_moment_within_spheres_in_the_crystal_μB": {"Ni": 1.52}}, "ground_state": {"method": "r²SCAN+U+rVV10", "program": "our DFT code", "energy_above_hull_meV_per_atom": 0, "magnetic_order": "antiferromagnetic"}, "repeats": [{"of": "a slab", "report": ["VASP repeated this slab, with its atoms where our DFT code left them. Its figures, with our DFT code's in brackets, are: surface energy 0.31 J/m² (0.33 J/m²); surface stress 0.5 N/m (0.5 N/m); ionisation energy 6.48 eV (6.47 eV); electron affinity 4.63 eV (4.84 eV).", "Its runs were for 2 slabs together."], "run_times": {"this_calculation": ["Our DFT code, r²SCAN+U+rVV10 single point, 2 runs (6 atoms, spin-polarised): 8 s (64 k-points) and 14 s (256 k-points) on 4 vCPUs (AMD EPYC)."]}}], "notes_on_the_results": {"notes": ["The values leave out spin–orbit coupling, which takes the crystal's gap from 1.63 to 1.29 eV, and can move both band edges."]}, "run_times": {"this_property": ["The learned potential PET-OMat, first guess at the structure, which DFT may not use (6 atoms): 10 s on 4 vCPUs (AMD EPYC).", "The learned potential PET-OMat, screening and relaxations of candidate slabs, 3 runs (at most 96 atoms): from 55 s (1 face) to 1.7 min (12 faces) on 16 vCPUs, summing to 3.9 min.", "Our DFT code, r²SCAN+U+rVV10 relaxation in a fixed cell (6 atoms, 25 k-points, spin-polarised, cell with vacuum, 2 steps): 18 s on 4 vCPUs (AMD EPYC).", "Our DFT code, r²SCAN+U+rVV10 relaxation in a fixed cell, 6 runs (spin-polarised, cell with vacuum): from 12 s (12 atoms, 25 k-points, 2 steps) to 3.1 min (42 atoms, 5 k-points, 5 steps) on 16 vCPUs (AMD EPYC), summing to 7.7 min.", "Our DFT code, r²SCAN+U+rVV10 single point, 7 runs (spin-polarised): from 11 s (6 atoms, 72 k-points) to 42 s (24 atoms, 4 k-points, cell with vacuum) on 4 vCPUs (AMD EPYC), summing to 2.3 min.", "Our DFT code, r²SCAN+U+rVV10 single point, 6 runs (spin-polarised, cell with vacuum): from 27 s (24 atoms, 12 k-points) to 93 s (42 atoms, 6 k-points) on 16 vCPUs (AMD EPYC), summing to 5.6 min.", "Our DFT code, r²SCAN+U+rVV10 single point with band energies, 3 runs (spin-polarised, cell with vacuum): from 13 s (12 atoms, 36 k-points, bands at 16 k-points) to 3.7 min (60 atoms, 6 k-points, bands at 15 k-points) on 16 vCPUs (AMD EPYC), summing to 5.7 min.", "Our DFT code, r²SCAN+U+rVV10 single point with band energies (6 atoms, 49 k-points, bands at 1 k-point, spin-polarised): 10 s on 4 vCPUs (AMD EPYC).", "Our DFT code, HSE06 single point with band energies (6 atoms, 49 k-points, bands at 5 k-points, spin-polarised): 25 s on 16 vCPUs (AMD EPYC).", "Our DFT code, HSE06 single point, 3 runs (spin-polarised, cell with vacuum): from 33 s (6 atoms, 16 k-points) to 12 min (42 atoms, 4 k-points) on 16 vCPUs (AMD EPYC), summing to 15 min.", "Together these used 10 vCPU-hours.", "These runs were for 4 cuts of its faces together."]}}